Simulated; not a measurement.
{"formula": "AlTi2VO6", "space_group": "P1", "property": "lattice thermal conductivity", "of": {"temperature_K": 300}, "method": {"name": "the phonons' Boltzmann equation with three-phonon, four-phonon and isotope scattering but none by spins, and wave-like tunnelling between branches, on forces from r²SCAN+U", "program": "The DFT code, phono3py 4.13 and FourPhonon 1.3, with our own scripts for the force constants", "known_error": "Our test against measurement left out runs that failed such a check."}, "notes": ["The forces are those of the antiferromagnetic state that was calculated, at 0 K. Heat that the spins carry is left out, and so is their scattering of phonons. That scattering would lower the lattice's part, above all where the spins are disordered. In our test at 300 K, MnF₂, MnO and MnTe, and NiO and Fe₂O₃ with a U, came out at 0.7 to 1.4 times their measured conductivities, but Cr₂O₃ at 3.4 times.", "The crystal is taken as perfectly ordered, and any mixing of its elements on one kind of site, as in a solid solution, would usually lower the conductivity, and greatly if their masses differ widely.", "An element's sites are numbered in the order in which the structure lists them.", "Wavevectors q are in the reciprocal axes of the conventional cell.", "The remaining notes are on the crystal's structure and ground state.", "In our tests on oxides, the gap in r²SCAN with a U missed measured ones by 0.5 eV on average, and was about as often too wide as too narrow.", "r²SCAN+U can choose the wrong magnetic order, or give one to a crystal that really has none.", "With a U, an order of the d orbitals can distort a crystal far more than it really does."], "caution": "Some of these results are doubtful; see the notes after them.", "values": {"conductivity_W_per_m_K": null}, "structure": {"cell": {"a": 5.04, "b": 5.042, "c": 5.385, "alpha": 62.12, "beta": 89.85, "gamma": 60.13}, "sites": [["Al", "1a", 0, 0, 0], ["Ti", "1a", 0.3008, 0.4037, 0.8977], ["Ti", "1a", 0.7986, 0.4038, 0.3943], ["V", "1a", 0.4975, 0.0058, 0.4958], ["O", "1a", 0.0743, 0.1934, 0.197], ["O", "1a", 0.1865, 0.2, 0.7135], ["O", "1a", 0.3878, 0.5391, 0.1982], ["O", "1a", 0.6106, 0.4792, 0.7167], ["O", "1a", 0.736, 0.8741, 0.199], ["O", "1a", 0.9079, 0.903, 0.712]], "relaxed_in": "r²SCAN+U (U = 1.4 eV on Ti and 1 eV on V)", "starting_structure": "a calculated one from the Alexandria database"}, "ground_state": {"method": "r²SCAN+U", "program": "dft", "energy_above_hull_meV_per_atom": 37, "magnetic_order": "antiferromagnetic"}, "notes_on_the_results": {"notes": ["Those differ slightly, which adds to the error of any difference between the runs, and can by itself fail a check.", "The conductivity isn't settled, since the fitted force constants miss the cubic forces by 29.4%, where the limit is 25%. That is a failure of the fit, which in a magnet or a metal can come of the electrons changing their state as the atoms move.", "The solution itself came to 12.4 W/(m K), as a mean over directions. That and the figures below may be far off, and count as no values. The force constants were fitted to the forces in 134 randomly displaced supercells, with Born charges found by perturbation theory with PBEsol+U, on the crystal as relaxed in that, with a U of 4 eV on Ti and 2.4 eV on V.", "By direction, the solution came to 12.3 W/(m K) along a, 11.8 along b and 12.8 along c, and its principal values are 11.1, 12.4 and 13.6. The lowest lies 37° from the normal to a and c.", "The heat capacity is 3.05 MJ/(m³ K). In displacements as large as classical thermal motion's, the cubic forces are 15% of the harmonic ones. The strongest bonds set that figure, which says little of a loosely held atom. Over all the modes, most of which carry little heat, the phonons' widths are on average 1.4% of their frequencies. Four-phonon collisions make 2% of the scattering of those that carry the heat.", "Half of the heat is carried by phonons below 101 cm⁻¹, and nine tenths below 223, in a spectrum that reaches 714. Half is carried by free paths of over 46 nm, in modes that hold 0.75% of the heat capacity. Half is carried by phonons that are faster than 4.5 km/s, and half by those that live longer than 8.1 ps. These medians follow whichever modes still carry the heat, so more scattering can raise them.", "By frequency, in steps of 50 cm⁻¹ from zero, the shares of the heat are 15, 34, 27, 11, 5 and 4%, with 3% above 300. By branch, counted from the lowest at each wavevector, the first 6 carry 27, 29, 30, 2, 1 and 1%, and the other 24 together 9%.", "These are the 8 modes with the largest shares of the heat on this mesh of 1,089 wavevectors, each with its number of equivalent wavevectors, its frequency, speed and lifetime, and their joint share: branch 3 at q = (0, 0, 1/9), ×2, 71 cm⁻¹, 8.5 km/s, 44 ps, 3.7%; branch 3 at q = (1/11, 0, 0), ×2, 64 cm⁻¹, 8.7 km/s, 33 ps, 2.7%; branch 3 at q = (1/11, 1/11, 0), ×2, 65 cm⁻¹, 8.7 km/s, 32 ps, 2.7%; branch 2 at q = (1/11, 0, −1/9), ×2, 44 cm⁻¹, 4.8 km/s, 71 ps, 1.8%; branch 3 at q = (0, 1/11, 1/9), ×2, 65 cm⁻¹, 8.2 km/s, 22 ps, 1.8%; branch 2 at q = (1/11, 1/11, 1/9), ×2, 45 cm⁻¹, 4.8 km/s, 58 ps, 1.4%; branch 1 at q = (0, 1/11, 0), ×2, 34 cm⁻¹, 4.3 km/s, 68 ps, 1.4%; branch 3 at q = (0, 1/11, 0), ×2, 72 cm⁻¹, 8.7 km/s, 16 ps, 1.3%. The modes nearest Γ also stand for the longer waves that the mesh misses, so their shares, and those of the lowest frequencies, depend on the mesh.", "It would be 2% higher without four-phonon scattering, the same with one isotope of each element, and the same by relaxation times. Tunnelling between modes gives 3% of it, or 0.39 W/(m K), which is left out of the shares of the heat above. Our own correction for the longest sound waves, which phono3py's mesh samples poorly, gives 14% of the conductivity. In grains of 100 nm, whose walls scatter every phonon, it is 7.76 W/(m K), or 63% as much. That includes 0.40 W/(m K) of tunnelling, which was calculated again with the walls' scattering added to the modes' widths. Of the heat in those grains, tunnelling aside, half is carried below 126 cm⁻¹ and nine tenths below 258, and the lowest three branches carry 79%. With tunnelling, the conductivity within such a grain is 7.76 W/(m K) along a, 7.43 along b and 7.98 along c. Tunnelling isn't calculated again for the mean values without four-phonon scattering and with one isotope of each element, but is held at 0.39 W/(m K).", "By the fitted force constants, the lowest optical mode at Γ is 224 cm⁻¹, with 58% of its kinetic energy on Ti (34% on Ti2 and 24% on Ti1), 24% on V and 15% on O; and the lowest mode of the waves that double the cell, at q = (1/2, 1/2, 1/2), is 138 cm⁻¹, with 51% of its kinetic energy on Ti (30% on Ti2 and 21% on Ti1), 26% on O and 15% on V. A mode can be low because its atoms are heavy, so these shares needn't show which atom is held most loosely.", "A separate calculation of its harmonic spectrum, by frozen waves, found no imaginary mode at its own wavevectors.", "The remaining notes are on the crystal's structure and ground state.", "The crystal's structure is within 0.1 Å of space group R3.", "The crystal's relaxation began in space group R3 with 10 atoms in the primitive cell, and didn't keep that symmetry."]}, "run_times": {"this_property": ["Drawing of randomly displaced supercells: 4 s on 4 vCPUs (AMD EPYC).", "r²SCAN+U single point, 145 runs (spin-polarised): from 29 s (60 atoms, 12 k-points) to 4.2 min (100 atoms, 8 k-points) on 16 vCPUs, summing to 2.9 h.", "r²SCAN+U single point, with its SCF unconverged (80 atoms, 2×2×2 k-mesh, spin-polarised): 5.8 min on 16 vCPUs (AMD EPYC).", "r²SCAN+U single point (80 atoms, 2×2×2 k-mesh, spin-polarised): 9.4 min on 32 vCPUs (Intel Xeon).", "PBEsol+U single point, 4 runs (20 atoms, spin-polarised): from 13 s (24 k-points, light settings) to 31 s (54 k-points) on 4 vCPUs (AMD EPYC), summing to 78 s.", "PBEsol+U single point (20 atoms, 200 k-points, spin-polarised): 25 s on 16 vCPUs (AMD EPYC).", "PBEsol+U search for the lowest filling of the orbitals, 2 runs (20 atoms, 18 k-points, spin-polarised, light settings): 12 to 83 s each on 4 vCPUs (AMD EPYC).", "PBEsol+U relaxation (20 atoms, 54 k-points, spin-polarised, 6 steps): 26 s on 16 vCPUs (AMD EPYC).", "PBEsol+U single point with band energies, 3 runs (20 atoms, 200 k-points, spin-polarised): from 24 s (bands at 15 k-points) to 36 s (bands at 134 k-points) on 16 vCPUs (AMD EPYC), summing to 88 s.", "PBEsol+U DFPT permittivity and Born charges with their ground state (20 atoms, 108 k-points, 144-point k-mesh for the field's response in a reduced basis, spin-polarised): 4.3 min on 16 vCPUs (AMD EPYC).", "phono3py and FourPhonon, phonon Boltzmann transport with three-phonon scattering and randomly sampled four-phonon processes, after a fit of force constants to given forces (10 atoms, 1,089 three-phonon q-points): 21 min on 16 vCPUs (AMD EPYC).", "Together these used 61 vCPU-hours."]}}